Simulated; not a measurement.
{"formula": "Ti6IrTe2", "space_group": "P-62m", "property": "plasma frequency and Fermi velocity", "method": {"name": "r²SCAN", "program": "The DFT code and BoltzTraP2 26.3.1", "known_error": "In our tests on 28 metals, its plasma frequencies missed the measured ones by 13% in the median and were mostly too high, most of all in the magnets Fe and FeSn, at 1.7 and 2.6 times the measured."}, "notes": ["BoltzTraP2 interpolated the bands from 294 irreducible k-points. The sums over the Fermi surface are at 300 K, without spin–orbit coupling. The plasma frequency is Drude's, unscreened. All electrons are taken to have one mean free path λ, which isn't calculated. Correlations that make electrons heavier are left out."], "structure": {"cell": {"a": 7.286, "c": 3.509}, "sites": [["Ti", "3f", 0.4036, 0, 0], ["Ti", "3g", 0.751, 0, 0.5], ["Ir", "1a", 0, 0, 0], ["Te", "2d", "1/3", "2/3", 0.5]], "relaxed_in": "r²SCAN", "starting_structure": "a calculated one from the Open Quantum Materials Database"}, "values": {"plasma_frequency_eV": 2.8, "rms_fermi_velocity_1e5_m_per_s": 2.65, "resistivity_times_mean_free_path_1e-16_ohm_m2": 17.9, "lowest_plasma_frequency_eV": 1.71, "highest_plasma_frequency_eV": 4.2, "resistivity_times_mean_free_path_along_best_axis_1e-16_ohm_m2": 8.02, "resistivity_times_mean_free_path_along_worst_axis_1e-16_ohm_m2": 46.3}, "ground_state": {"method": "r²SCAN", "program": "dft", "energy_above_hull_meV_per_atom": 73, "magnetic_order": "none"}, "notes_on_the_results": {"notes": ["The plasma frequency is 1.71 eV in the ab plane and 4.20 along c, with a root mean square of 2.80. On their own k-mesh, these sums have 0.76 states per eV and atom at the Fermi level.", "The resistivity times λ is 46.3 × 10⁻¹⁶ Ω m² in the ab plane and 8.02 along c, with a harmonic mean of 17.9."]}, "run_times": {"this_property": ["r²SCAN single point with band energies, 2 runs (9 atoms, 396 k-points): 24 s (bands at 56 k-points) and 30 s (bands at 120 k-points) on 4 vCPUs (AMD EPYC).", "r²SCAN single point with band energies, 3 runs (9 atoms, 396 k-points): from 15 s (bands at 294 k-points) to 23 s (bands at 320 k-points) on 16 vCPUs (AMD EPYC), summing to 60 s.", "BoltzTraP2, band interpolation and Boltzmann transport, 3 runs (9 atoms, 8 bands): from 3 s (56 irreducible k-points) to 4 s (294 irreducible k-points) on 4 vCPUs (Intel Xeon), summing to 10 s.", "Together these used 20 vCPU-minutes."]}}